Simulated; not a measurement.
{"formula": "V5Ge3", "space_group": "I4/mcm", "property": "relaxed structure and ground state", "method": {"name": "revPBE+D3", "program": "dft", "in_general": "The crystal is relaxed with density functional theory in a plane-wave PAW code, using revPBE+D3, with spin. That is revPBE, a GGA functional, with the D3(BJ) correction for dispersion forces. DFT starts from a learned potential's guess (PET-MAD or PET-OMat) where that lies near the starting structure, and from the starting structure too where the guess goes far. A few collinear magnetic orders are tried wherever a moment survives, and the relaxation keeps the starting symmetry unless such an order lowers it. All this is at 0 K, for perfectly ordered crystals, without zero-point energy, spin–orbit coupling or a Hubbard U."}, "values": {"volume_Å3_per_atom": 13.06, "density_g_per_cm3": 7.51, "formation_energy_eV_per_atom": -0.463, "band_gap_eV": 0.0, "magnetic_order": "none"}, "structure": {"cell": {"a": 9.4, "c": 4.73}, "sites": [["V", "4b", 0, 0.5, 0.25], ["V", "16k", 0.0754, 0.2284, 0], ["Ge", "4a", 0, 0, 0.25], ["Ge", "8h", 0.1665, 0.6665, 0]], "relaxed_in": "revPBE+D3", "starting_structure": "a calculated one from the Materials Project", "before_relaxation": {"space_group": "I4/mcm", "cell": {"a": 9.576, "c": 4.853}, "sites": [["V", "4b", 0, 0.5, 0.25], ["V", "16k", 0.0749, 0.2286, 0], ["Ge", "4a", 0, 0, 0.25], ["Ge", "8h", 0.1664, 0.6664, 0]]}}, "notes_on_the_results": {"notes": ["Relaxed V₅Ge₃: space group I4/mcm, 16 atoms in the primitive cell, 13.06 Å³ per atom, 7.51 g/cm³", "Neighbours: V1 has 10 V (2 at 2.36 and 8 at 2.90 Å) and 4 Ge at 2.51 Å. V2 has 6 Ge at 2.48 to 2.70 Å and 9 V at 2.61 to 3.20 Å. Ge1 has 2 Ge at 2.36 Å and 8 V at 2.55 Å. Ge2 has 10 V at 2.48 to 2.70 Å.", "Formation energy: −0.463 eV per atom, from bcc V (space group Im-3m) and Ge (space group Fd-3m).", "Magnetism: no moments. No lower state came from starting with parallel or opposed spins.", "Band gap (revPBE+D3): none, so it is a metal. The density of states at the Fermi level, averaged over about 0.1 eV, is 0.57 per eV per atom."]}, "run_times": {"this_calculation": ["revPBE+D3 single point, 16 runs: from 7 s (16 atoms, 160 k-points, light settings) to 55 s (16 atoms, 160 k-points, spin-polarised, light settings) on 4 vCPUs (AMD EPYC), summing to 7.0 min.", "revPBE+D3 relaxation (16 atoms, 160 k-points, 6 steps): 17 s on 4 vCPUs (AMD EPYC).", "revPBE+D3 single point with band energies (16 atoms, 320 k-points, bands at 129 k-points): 14 s on 16 vCPUs (AMD EPYC).", "s-dftd3, D3 dispersion energies at several volumes (16 atoms): 1 s on 4 vCPUs (Intel Xeon).", "Together these used 33 vCPU-minutes."]}}